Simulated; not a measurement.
{"formula": "CsY(BH4)4", "space_group": "I4_1/a", "property": "effective masses", "method": {"name": "r²SCAN without spin–orbit coupling or phonons, as the bare bands' conductivity masses, averaged over each edge's carriers at 300 K", "program": "The DFT code and BoltzTraP2 26.3.1", "known_error": "We have no test on bands as narrow as its holes', whose masses depend strongly on the functional, and whose real carriers often hop as small polarons, while in our tests the electrons' masses of 12 semiconductors were 8% off HSE06's."}, "notes": ["A carrier's mass is the harmonic mean over directions.", "The distance to the next band is the least at one k-point, among the states within 0.1 eV of the edge.", "Coordinates of k are in the reciprocal axes of the conventional cell.", "The remaining notes are on the crystal's structure and ground state.", "The gap in r²SCAN is typically 20 to 30% too narrow, by our tests."], "structure": {"origin_choice": 2, "cell": {"a": 7.576, "c": 18.629}, "sites": [["Cs", "4a", 0, 0.25, 0.125], ["Y", "4b", 0, 0.25, 0.625], ["B", "16f", 0.1124, -0.0022, 0.6962], ["H", "16f", 0.0435, 0.4712, 0.7099], ["H", "16f", 0.1203, 0.4681, 0.369], ["H", "16f", 0.1271, 0.0801, 0.9805], ["H", "16f", 0.1151, 0.446, 0.543]], "relaxed_in": "r²SCAN", "starting_structure": "a calculated one from the Materials Project"}, "values": {"electron_mass_mₑ": 2.1, "electron_masses_by_direction_mₑ": {"in the ab plane": 2.9, "along c": 1.3}, "electron_density_of_states_mass_mₑ": 4.6, "effective_density_of_conduction_states_at_300_K_per_cm3": 2.5e+20, "conduction_bottom_at": "near k = (0.17, 0.04, 1)", "distance_to_the_next_conduction_band_eV": 0.0, "hole_mass_mₑ": 11, "hole_masses_by_direction_mₑ": {"in the ab plane": 9.7, "along c": 13}, "hole_density_of_states_mass_mₑ": 13, "effective_density_of_valence_states_at_300_K_per_cm3": 1.2e+21, "valence_top_at": "near k = (0.22, 0.08, 0)", "distance_to_the_next_valence_band_eV": 0.0}, "ground_state": {"method": "r²SCAN", "program": "dft", "energy_above_hull_meV_per_atom": 0, "magnetic_order": "none"}, "notes_on_the_results": {"notes": ["The conduction band comes within 0.02 eV of its bottom at the zone-boundary point k = (0, 0, 1) too."]}, "run_times": {"this_property": ["r²SCAN single point with band energies, 6 runs (44 atoms, 3×3×3 k-mesh): from 4 s (bands at 3 k-points) to 44 s (bands at 320 k-points) on 16 vCPUs, summing to 1.8 min.", "r²SCAN single point with band energies (44 atoms, 3×3×3 k-mesh, bands at 2 k-points): 9 s on 4 vCPUs (AMD EPYC).", "BoltzTraP2, band interpolation and Boltzmann transport (44 atoms, 16 bands, 412 irreducible k-points): 13 s on 4 vCPUs (Intel Xeon).", "Together these used 31 vCPU-minutes."]}}